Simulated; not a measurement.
{"formula": "Ag2CdSiTe2Se2", "space_group": "C2", "property": "Seebeck coefficient against doping and temperature", "of": {"carriers": "electrons"}, "method": {"name": "Boltzmann equation at a constant relaxation time, on r²SCAN's bands with spin–orbit coupling and without rVV10", "program": "The DFT code and BoltzTraP2 26.3.1", "known_error": "In our tests on 18 doped crystals with gaps under 1 eV in r²SCAN, it missed 76 measured coefficients by 24 μV/K in the median, and nine in ten by under 100."}, "notes": ["BoltzTraP2 interpolated the bands from 395 k-points that symmetry leaves distinct, and misses further points near the edges by about 2 meV.", "Each mass is that of one parabolic band with as many electrons and the same conductivity or Seebeck coefficient. Those are of the electrons alone, and count the undoped crystal's own among them.", "The values without an axis are for grains of all orientations side by side. In so low a symmetry the axes are the conductivity's principal ones, which are found anew at each doping and temperature.", "While one sign of carrier conducts, the coefficient depends on how the relaxation time changes with energy, and not on its length. The second set of values has scattering in proportion to the density of states, which in doped crystals missed measurements by more, nearly always falling short, and sometimes had the wrong sign.", "Doping only moves the Fermi level in the static crystal's bands, which is crude at 10²¹ per cm³. Phonon drag and polarons are left out, and whether the crystal can be so doped or so heated isn't calculated.", "The remaining notes are on the crystal's structure and ground state.", "r²SCAN+rVV10 puts Cu's and Ag's filled d levels too high, so such a compound's gap is typically 0.6 to 1.1 eV too narrow, and can close.", "With spin–orbit coupling a gap in r²SCAN+rVV10 is usually too narrow, so it needn't be nearer the real one than the gap without."], "caution": "Some of these results are doubtful; see the notes after them.", "structure": {"cell": {"a": 13.541, "b": 6.044, "c": 6.004, "beta": 114.75}, "sites": [["Ag", "4c", 0.2487, 0, 0.2842], ["Cd", "2a", 0, 0.533, 0], ["Si", "2b", 0, 0.051, 0.5], ["Te", "4c", 0.1277, 0.8039, 0.8387], ["Se", "4c", 0.1102, 0.253, 0.3738]], "relaxed_in": "r²SCAN+rVV10", "starting_structure": "a calculated one from the Open Quantum Materials Database"}, "values": {"net_doping_per_cm3": [1e+18, 1e+19, 1e+20, 1e+21], "seebeck_coefficient_microvolt_per_K": {"300 K": [-224, -78, -29, null], "600 K": [-317, -144, -68, null], "900 K": [-356, -202, -108, null]}, "seebeck_coefficient_with_scattering_by_density_of_states_microvolt_per_K": {"300 K": [-172, -40, 16, null], "600 K": [-255, -85, 16, null], "900 K": [-299, -125, 4, null]}, "seebeck_coefficient_by_axis_microvolt_per_K": {"best conducting": {"300 K": [-223, -78, -30, null], "600 K": [-316, -143, -70, null], "900 K": [-353, -202, -114, null]}, "second": {"300 K": [-223, -78, -31, null], "600 K": [-315, -142, -71, null], "900 K": [-354, -201, -114, null]}, "third": {"300 K": [-226, -80, -26, null], "600 K": [-320, -146, -60, null], "900 K": [-361, -201, -95, null]}}, "conductivity_over_relaxation_time_1e18_per_ohm_m_s": {"300 K": [0.22, 1.9, 11, null], "600 K": [0.19, 1.7, 11, null], "900 K": [0.19, 1.6, 10, null]}, "conductivity_over_relaxation_time_by_axis_1e18_per_ohm_m_s": {"best conducting": {"300 K": [0.23, 2.0, 12, null], "600 K": [0.2, 1.8, 12, null], "900 K": [0.2, 1.6, 11, null]}, "second": {"300 K": [0.23, 1.9, 12, null], "600 K": [0.2, 1.8, 11, null], "900 K": [0.19, 1.6, 11, null]}, "third": {"300 K": [0.19, 1.7, 10, null], "600 K": [0.17, 1.6, 9.9, null], "900 K": [0.17, 1.4, 9.2, null]}}, "undoped_seebeck_coefficient_microvolt_per_K": {"600 K": -447, "900 K": -300}, "undoped_seebeck_coefficient_with_scattering_by_density_of_states_microvolt_per_K": {"600 K": -612, "900 K": -394}, "undoped_seebeck_coefficient_by_axis_microvolt_per_K": {"best conducting": {"600 K": -417, "900 K": -276}, "second": {"600 K": -440, "900 K": -295}, "third": {"600 K": -492, "900 K": -335}}, "undoped_conductivity_over_relaxation_time_1e18_per_ohm_m_s": {"600 K": 0.0031, "900 K": 0.068}, "undoped_conductivity_over_relaxation_time_by_axis_1e18_per_ohm_m_s": {"best conducting": {"600 K": 0.0033, "900 K": 0.073}, "second": {"600 K": 0.0032, "900 K": 0.07}, "third": {"600 K": 0.0027, "900 K": 0.06}}, "undoped_carriers_of_each_sign_per_cm3": {"600 K": 1.4e+16, "900 K": 3.5e+17}, "fermi_level_above_the_conduction_band_bottom_eV": {"300 K": [0.01, 0.12, 0.44, null], "600 K": [-0.06, 0.1, 0.41, null], "900 K": [-0.14, 0.06, 0.38, null]}, "conductivity_mass_in_electron_masses": {"300 K": [0.13, 0.15, 0.25, null], "600 K": [0.15, 0.16, 0.26, null], "900 K": [0.17, 0.18, 0.27, null]}, "seebeck_mass_in_electron_masses": {"300 K": [0.12, 0.13, 0.21, null], "600 K": [0.13, 0.13, 0.25, null], "900 K": [0.14, 0.15, 0.28, null]}, "highest_power_factor_over_relaxation_time_1e10_W_per_m_K2_s": {"300 K": 1.9, "600 K": 8.6, "900 K": 20}, "doping_at_that_power_factor_per_cm3": {"300 K": 1e+20, "600 K": 2e+20, "900 K": 2e+20}, "seebeck_coefficient_at_that_power_factor_microvolt_per_K": {"300 K": -36, "600 K": -73, "900 K": -104}, "with_a_coefficient_of_at_least_100_microvolt_per_K": {"highest_power_factor_over_relaxation_time_1e10_W_per_m_K2_s": {"300 K": 1.3, "600 K": 3.6}, "doping_at_that_power_factor_per_cm3": {"300 K": 4e+18, "600 K": 1e+19}, "seebeck_coefficient_at_that_power_factor_microvolt_per_K": {"300 K": -133, "600 K": -132}}, "gap_of_these_bands_eV": 0.74}, "ground_state": {"method": "r²SCAN+rVV10", "program": "dft", "energy_above_hull_meV_per_atom": 60, "magnetic_order": "none"}, "notes_on_the_results": {"notes": ["The undoped crystal's own electrons and holes change the coefficient by 10 μV/K or more up to 10¹⁸ per cm³ at 900 K, and the second set's often at heavier doping and lower temperature too. Those values hang on the gap, and on giving electrons and holes the same relaxation time. r²SCAN usually makes a gap too narrow. HSE06 gives these bands a gap of 1.18 eV.", "The bands have a gap of 0.74 eV, against a gap of 0.84 eV without spin–orbit coupling.", "Within 0.3 eV of their bottom, the conduction bands have minima at Γ (one valley).", "The undoped values hang on the gap, and the coefficient above all on the assumption that electrons and holes have the same relaxation time. At 600 K they hold only for a perfect crystal, since a real one's defects can outnumber so few carriers. At 300 K the gap is too wide for the sums to give them.", "A null Seebeck coefficient at one doping is where the Fermi level would lie over 0.5 eV beyond the gap, which wasn't calculated.", "The highest power factor is sought among the dopings of 10¹⁷ to 10²¹ per cm³ that give the coefficient the carriers' own sign, and leave the Fermi level within 0.5 eV of the gap. At 300, 600 and 900 K it is still rising at one of those limits. At 300 and 600 K its coefficient is under 100 μV/K in size, so the carriers' own conduction of heat would leave a poor thermoelectric."]}, "run_times": {"this_property": ["r²SCAN single point, 2 runs (8 atoms): 10 s (48 k-points) and 22 s (200 k-points) on 4 vCPUs.", "r²SCAN single point with band energies, 3 runs (8 atoms, 96 k-points): from 16 s (bands at 17 k-points) to 44 s (bands at 180 k-points) on 4 vCPUs, summing to 96 s.", "r²SCAN+SOC single point with band energies, 4 runs (8 atoms, 96 k-points): from 27 s (bands at 40 k-points) to 64 s (bands at 184 k-points) on 16 vCPUs (AMD EPYC), summing to 3.1 min.", "BoltzTraP2, band interpolation and Boltzmann transport (8 atoms, 10 bands, 395 irreducible k-points): 20 s on 4 vCPUs (Intel Xeon).", "BoltzTraP2, band interpolation and search for valleys (8 atoms, 10 bands, 395 irreducible k-points): 17 s on 4 vCPUs (Intel Xeon).", "Together these used 61 vCPU-minutes."]}}